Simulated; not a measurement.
{"formula": "Sr2Pd2In", "space_group": "C2/c", "property": "phonon-limited electrical resistivity", "method": {"name": "Harmonic phonons and their coupling to the electrons by linear response in r²SCAN, without spin–orbit coupling, and then the Boltzmann equation, whose result our own script scales to the converged plasma energy", "program": "dft", "known_error": "In our tests it gave 0.35 to 1.6 times the measured resistivities of 37 compounds, and typically 0.85 times."}, "notes": ["The mesh of phonons stands for a supercell 12 Å wide. The electrons' smearing of 0.4 eV, with which the phonons were calculated, can hide a weak charge-density wave. For the sums over the Fermi surface, the phonons and their coupling were interpolated onto a much denser mesh.", "The resistivity that is given without an axis is the inverse of the conductivity's mean over directions, the mean free path is a mean too, and the plasma energy a root mean square.", "The wire is a square one along the best of three directions at right angles, whose walls scatter every electron diffusely. Wires in other directions may differ: in our two tests on cubic metals, they gave up to 7% more in NiAl, and about twice as much in ReO₃.", "In our tests on 20 superconductors, λ in r²SCAN was typically 1.5 times the value inferred from experiment."], "caution": "Some of these results are doubtful; see the notes after them.", "values": {"resistivity_300K_microohm_cm": 27, "principal_resistivity_300K_microohm_cm": [17, 39, 43], "directions_of_principal_resistivity": ["at 5° to c", "at 19° to a", "along b"], "resistivity_rise_300K_percent_per_K": 0.34, "resistivity_77K_microohm_cm": 5.6, "resistivity_of_8nm_wire_along_best_of_three_axes_300K_microohm_cm": 50, "current_weighted_mean_free_path_300K_nm": 15, "drude_lifetime_300K_fs": 27, "electronic_thermal_conductivity_by_wiedemann_franz_300K_W_per_m_K": 27, "plasma_energy_eV": 2.6, "principal_plasma_energy_eV": [2.0, 2.1, 3.4], "directions_of_principal_plasma_energy": ["along b", "at 22° to a", "at 8° to c"], "root_mean_square_fermi_speed_1e6_m_per_s": 0.46, "states_of_both_spins_at_fermi_level_per_eV_per_atom": 0.31, "electron_phonon_coupling_lambda": 0.17, "transport_electron_phonon_coupling": 0.16, "phonon_energy_below_which_half_of_the_transport_coupling_lies_meV": 11, "phonon_energy_below_which_half_of_the_resistivity_at_77K_lies_meV": 9.8}, "structure": {"cell": {"a": 10.469, "b": 6.052, "c": 8.35, "beta": 103.7}, "sites": [["Sr", "8f", 0.1484, 0.1409, 0.1474], ["Pd", "8f", 0.1338, 0.3634, 0.503], ["In", "4e", 0, 0.6332, 0.25]], "relaxed_in": "r²SCAN", "starting_structure": "a measured one from the Crystallography Open Database"}, "ground_state": {"method": "r²SCAN", "program": "dft", "energy_above_hull_meV_per_atom": 0, "magnetic_order": "none"}, "notes_on_the_results": {"notes": ["In μΩ cm, the resistivity is 1207 times the transport coupling, λ_tr, over the square of the plasma energy in eV, times 0.98 for how fully 300 K excites the phonons, and times 0.93 for the rest: the current favours the states that scatter least, and the bands change within kT of the Fermi level. The rise with temperature and the value at 77 K are by Ziman's formula, which at 77 K lay 10 to 80% above the full Boltzmann equation in our tests.", "The mean free path isn't scaled to the converged plasma energy, and its convergence with the mesh for the Fermi surface wasn't checked. With an eighth of the points on the mesh for the Fermi surface, the resistivity comes out within 1%, and the wire's differs by under 1%. The full mesh's density of states is within 3% of the converged one. The phonons' own mesh wasn't refined. The phonons were calculated directly at none of the wavevectors that would double the primitive cell, so an instability there could be missed.", "The remaining notes are on the crystal's structure and ground state.", "Learned potentials relaxed some other structures of this formula and put them higher, and DFT didn't calculate them, so one may still be lower."]}, "run_times": {"this_property": ["r²SCAN single point (10 atoms, 48 k-points): 11 s on 4 vCPUs (AMD EPYC).", "r²SCAN single point (10 atoms, 320 k-points): 9 s on 16 vCPUs (AMD EPYC).", "r²SCAN relaxation (10 atoms, 144 k-points, 2 steps): 16 s on 16 vCPUs (Intel Xeon).", "r²SCAN DFPT electron–phonon coupling with its ground state, Boltzmann resistivity and Eliashberg equations (10 atoms, 243 k-points, 9-point q-mesh, 4,608-point fine k- and q-mesh): 35 min on 60 vCPUs (Intel Xeon).", "Together these used 36 vCPU-hours."]}}